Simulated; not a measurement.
{"formula": "Ba3Pd7Al2", "space_group": "R-3m", "property": "relaxed structure and formation energy", "method": {"name": "r²SCAN", "program": "dft", "known_error": "On alloys and other crystals with few anions or none in our tests, it missed measured formation enthalpies by 0.05 eV per atom and volumes by 1.5% on average. Its competing phases and elements may have used any of our builds. Put on one zero, their energies agreed within 0.13 meV per atom in nine of ten, but about one magnetic run in fifty ended in another state."}, "notes": ["The hull is built from a list of measured and predicted phases of these elements, in the same method. Most of those were relaxed by a learned potential and then loosely by DFT, which in a few left the potential's cell as it was.", "In our tests the cohesive energies of 22 transition metals missed by 0.4 eV per atom on average, and a compound carries its elements' errors in proportion.", "The states at the Fermi level are averaged over about 0.1 eV.", "A label such as Ba1 counts that element's sites, in the structure's order.", "The formation energy is relative to bcc Ba, fcc Pd (ferromagnetic in r²SCAN, unlike the real metal; the moments lower that metal by about 10 meV per Pd atom) and fcc Al.", "Our list of phases has no other structure of this formula, so none was compared."], "structure": {"cell": {"a": 5.785, "c": 25.666}, "sites": [["Ba", "3a", 0, 0, 0], ["Ba", "6c", 0, 0, 0.1406], ["Pd", "3b", 0, 0, 0.5], ["Pd", "18h", 0.1635, 0.8365, 0.4072], ["Al", "6c", 0, 0, 0.3312]], "relaxed_in": "r²SCAN", "before_relaxation": {"source": "a guess, made by putting other elements into a structure that a learned potential had relaxed, and scaling its cell", "space_group": "R-3m", "cell": {"a": 5.938, "c": 24.748}, "sites": [["Ba", "3a", 0, 0, 0], ["Ba", "6c", 0, 0, 0.1447], ["Pd", "3b", 0, 0, 0.5], ["Pd", "18h", 0.1642, 0.8358, 0.3941], ["Al", "6c", 0, 0, 0.3306]]}}, "values": {"formation_energy_eV_per_atom": -0.724, "energy_above_hull_meV_per_atom": 10, "cohesive_energy_eV_per_atom": 4.22, "band_gap_eV": 0.0, "states_at_fermi_level_per_eV_per_atom": 0.36, "unenhanced_sommerfeld_coefficient_mJ_per_K2_per_mol_of_atoms": 0.84, "density_g_per_cm3": 8.11, "volume_Å3_per_atom": 20.67, "magnetic_order": "none", "dimensions_of_bonding": 3, "is_polar": false, "nearest_neighbours_Å": {"Pd–Al": 2.51, "Pd–Pd": 2.84, "Ba–Al": 3.34, "Ba–Pd": 3.36}, "neighbours": {"Ba1": "6 Al at 3.34 Å, 12 Pd at 3.46 Å and 2 Ba at 3.61 Å", "Ba2": "12 Pd (6 at 3.36, 3 at 3.41 and 3 at 3.49 Å) and 4 Ba (3 at 3.60 and 1 at 3.61 Å)", "Pd1": "6 Pd at 2.89 Å and 6 Ba at 3.41 Å [icosahedron]", "Pd2": "2 Al at 2.51 and 2.55 Å (83° apart), 5 Pd (2 at 2.84, 1 at 2.89 and 2 at 2.95 Å) and 5 Ba (2 at 3.36, 2 at 3.46 and 1 at 3.49 Å)", "Al": "6 Pd (3 at 2.51 and 3 at 2.55 Å), 3 Ba at 3.34 Å and 3 Al at 3.34 Å"}, "lowest_mixture_of_other_formulas": [{"formula": "BaPd2", "space_group": "Fd-3m", "share_of_atoms": 0.5, "formation_energy_eV_per_atom": -0.648, "structure_is_from": "the Materials Project"}, {"formula": "BaPd2Al", "space_group": "Pmmn", "share_of_atoms": 0.333, "formation_energy_eV_per_atom": -0.765, "structure_is_from": "OQMD"}, {"formula": "PdAl", "space_group": "P2_13", "share_of_atoms": 0.167, "formation_energy_eV_per_atom": -0.926, "structure_is_from": "the Materials Project"}], "energy_above_that_mixture_meV_per_atom": 10}, "notes_on_the_results": {"notes": ["DFT reaches this structure both by itself and after a learned potential has taken the relaxation's first steps. No distortion of lower symmetry was looked for, except any that an order of spins or orbitals brings, so the crystal may be unstable against one.", "No lower state came from starting with parallel spins."]}, "run_times": {"relaxation_and_ground_state": ["The learned potential PET-MAD, first guess at the structure, which DFT may not use (12 atoms): 9 s on 4 vCPUs (AMD EPYC).", "r²SCAN single point, 6 runs (12 atoms): from 8 s (196 k-points, light settings) to 21 s (392 k-points) on 4 vCPUs (AMD EPYC), summing to 90 s.", "r²SCAN relaxation, 2 runs (12 atoms, 5 steps): 10 s (196 k-points) and 12 s (108 k-points) on 16 vCPUs (AMD EPYC).", "r²SCAN single point with band energies (12 atoms, 196 k-points, bands at 98 k-points): 13 s on 16 vCPUs (AMD EPYC).", "Together these used 16 vCPU-minutes."]}}